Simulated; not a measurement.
{"formula": "PbS2", "space_group": "I4/mcm", "property": "quasiparticle band gap", "method": {"name": "G₀W₀ from HSE06, without phonons or spin–orbit coupling", "program": "dft", "known_error": "In our tests on nine simple compounds of Tl, Pb or Bi, G₀W₀ from r²SCAN was 0.7 eV too wide on average without spin–orbit coupling, and a start from HSE06 adds about 0.25 eV."}, "notes": ["Spin–orbit coupling on Pb can narrow the gap by tenths of an eV or more where its p or d states form a band edge, above all a degenerate one.", "The DFT code gives the quasiparticle levels, and our own scripts extrapolate them in plane waves and k-points and interpolate them onto a denser mesh of k-points.", "Coordinates of k are in the reciprocal axes of the conventional cell."], "structure": {"cell": {"a": 6.153, "c": 7.552}, "sites": [["Pb", "4a", 0, 0, 0.25], ["S", "8h", 0.1194, 0.6194, 0]], "relaxed_in": "r²SCAN", "starting_structure": "a calculated one from the Materials Project"}, "values": {"band_gap_eV": 0.84, "gap_type": "indirect", "valence_top_at": "zone-boundary point k = (0, 0, 1)", "conduction_bottom_at": "near k = (0.76, 0.24, 0)", "least_direct_gap_eV": 1.63, "least_direct_gap_at": "near k = (0.81, 0.19, 0)", "numerical_error_eV": 0.08, "quasiparticle_weight_at_valence_top": 0.78, "quasiparticle_weight_at_conduction_bottom": 0.8, "gap_between_the_same_states_in_HSE06_eV": 0.54, "gap_between_the_same_states_with_bare_exchange_eV": 4.8, "band_gap_with_spin_orbit_eV": null}, "ground_state": {"method": "r²SCAN", "program": "dft", "energy_above_hull_meV_per_atom": 45, "band_gap_eV": 0.28, "band_gap_with_spin_orbit_eV": 0.0, "magnetic_order": "none"}, "notes_on_the_results": {"notes": ["On 108 k-points, with the screening and the empty bands cut off at 100 eV, G₀W₀'s gap is an unconverged 0.63 eV. Extrapolating the mesh, from 45 and 108 points, changes that by −0.01 eV. Extrapolating the basis, by runs with harder PAW files and cutoffs of up to 260 eV on a coarser mesh, and by a remainder that is fitted to higher cutoffs in small cells, changes it by +0.21 eV. An edge lies between the mesh's points, where the correction is interpolated. The numerical error is about ±0.08 eV, mostly from the basis.", "The gap with spin–orbit coupling isn't given as a value. The coupling leaves r²SCAN with little or no gap. Adding its shifts all the same would leave 0.59 eV, which may be far out."]}, "run_times": {"this_property": ["G₀W₀@HSE06 quasiparticle energies with their ground state, 2 runs (6 atoms, 351 bands, 100 eV screening cutoff): 9 s (4 k-points) and 45 s (45 k-points) on 4 vCPUs (AMD EPYC).", "G₀W₀@HSE06 quasiparticle energies with their ground state, 4 runs (6 atoms): from 9 s (4 k-points, 383 bands, 105 eV screening cutoff) to 26 s (108 k-points, 351 bands, 100 eV screening cutoff) on 16 vCPUs (AMD EPYC), summing to 66 s.", "r²SCAN single point with band energies, 2 runs (6 atoms, 144 k-points): 5 s (bands at 2 k-points) and 6 s (bands at 20 k-points) on 4 vCPUs (AMD EPYC).", "r²SCAN+SOC single point with band energies (6 atoms, 5×5×5 k-mesh, with a search for the band edges over many further k-points): 7 s on 16 vCPUs (AMD EPYC).", "Together these used 24 vCPU-minutes."]}}